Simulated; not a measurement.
{"property": "capture of carriers at a defect's level", "host": "α-Al₂O₃", "formula": "Al2O3", "space_group": "R-3c", "defect": "C on a site of Al next to Cl on a site of O", "symbol": "C_Al–Cl_O", "level": "(+1/0)", "method": "Every value is calculated by DFT, and not measured, in our plane-wave PAW DFT code. Each is under its method's name: the screened hybrid HSE06; DD-r²SCAN, which is r²SCAN with a share of 1/ε∞ = 0.322 of unscreened exact exchange; the middle-range hybrid HISS; or plain r²SCAN, whose gap is too narrow. The cell has 190 sites, on r²SCAN's lattice, with one mean-value k-point and smooth cutoffs centred on 510 eV (HSE06 and HISS) and 540 eV (DD-r²SCAN and r²SCAN). Each charge's start came from a search of many sites, shapes and spins in r²SCAN and HSE06, on an earlier build. HSE06 relaxed those starts. To find two states that a downhill path joins, one charge's structure is then given the other charge and relaxed. Each method relaxed both states at those spins, and followed each along the line through the minima, with closed shells kept unpolarised. Lower electronic states were searched for at both minima's structures, and not at the other points. The points take a looser SCF tolerance than the default, which moved a test's energy by under 0.2 meV. Where the carrier leaves its orbital on the defect, the difference of the two curves is extended as a straight line. Levels have Kumagai and Oba's correction (Phys. Rev. B 89, 195205), and count from that method's own band edges. The ions beyond the cell are added, as a second vibration that a point charge displaces, to the relaxation energies, Huang–Rhys factors, light, barriers and cross-sections. Cross-sections follow Alkauskas, Yan and Van de Walle (Phys. Rev. B 90, 075202), on each method's anharmonic curves. All take HSE06's electron–phonon coupling with the bands within 26 meV of the edge, uncorrected for the cell's charge, and a point charge's Sommerfeld factor at HSE06's harmonic mean mass. That analysis is by our own code. There is no spin–orbit coupling, dispersion term, vibrational entropy or narrowing of the gap by vibrations.", "lab_check": {"result": "This kind missed most of the marks that were set before it was compared with measurements. Only its levels passed. The figures are HSE06's, mostly for Si, Ge and GaN, and no gate oxide or silicon nitride was checked.", "levels": "Passed in HSE06 and DD-r²SCAN, and missed in the other two. 55 of 57 were found, and missed by 0.13 eV on average (10% of the gap), and by up to 0.67. DD-r²SCAN's missed by 0.13, HISS's by 0.18 and r²SCAN's by 0.28. Differences within a host missed by 0.14 eV, which is 90% of their mean size, though those over 0.2 eV had the right sign in 93% of pairs. The only three in oxides (Ga₂O₃ and ZnO) were all about 0.4 eV too shallow (34 to 71% of their depth). HSE06's gaps of GaN and AlN are 8% too narrow, and the other hybrids' 5 to 16% too wide. Oxides' gaps may be further off.", "relaxation_energies": "Missed. 20 were too large by 0.17 eV on average (53% of the measured mean), as an offset and not a factor, and the other hybrids' were larger still. In GaN about 0.07 eV of that comes from how the measured ones are defined. Changes within a host were good to 28%, and those over 0.1 eV had the right sign in 96% of pairs. Ten phonon energies were 37% too low, largely as they leave out the ions beyond the cell.", "light": "Missed. All 16 energies were too low, by 0.45 eV on average (17%; DD-r²SCAN's missed by 12% and HISS's by 11%) and by up to 1.3 in ZnO, though changes over 0.2 eV within a host all had the right sign. Ten widths in GaN were within 11% on average, but their order was unreliable.", "cross_sections": "Missed badly. 30 of 44 got a value. The 16 that release under three times their relaxation energy were off by a median factor of 10, and by up to 10⁵. The other 14 were off by a median factor of about 6,000, and by up to 10¹⁰ or more, nearly all too low, as were all 7 at attractive centres.", "barriers": "Missed. The cross-sections' own had a value for only 11, which missed by 0.02 eV on average, or as much as their size. Of the 16 classical barriers on the curves, 8 were under 0.1 eV, and the rest were 0.12 to 2.3 eV. So a high barrier or a small cross-section here doesn't show that the real capture is slow."}, "known_error": "A random sample, of 69 levels of 25 defects, was repeated in HSE06 in a cell about twice as large, at one k-point. In gaps over 2 eV the levels moved by 0.3% of the gap on average, the relaxation energies by 1.5% of their mean and the barriers by 5% of theirs. In narrower gaps those were 1.3%, 7% and 27%, the last mostly in a few cases. Cross-sections typically moved under twofold, but at worst by over 10⁵ (in Ge). By the later, fuller set of those repeats, about one in nine distances between the minima, and one in seven Huang–Rhys factors, moved by 10% or more. Searching 26 crossings in all coordinates changed their barriers by about 20% of their mean, and lowered 5 by over 0.1 eV. In a small cell, VASP's HSE06 repeated 172 sums of the two relaxation energies to 0.3% of their mean in the wider gaps, and to 0.5% in the narrower. In one more it ended in another electronic state, and was 55% higher. A barrier that rests on an extended curve is rough. Searching 61 defects again, with three times the random moves, found a lower state at 7 of their 183 stable charges (4%).", "definitions": "Q is the mass-weighted distance along the straight line from the higher charge's minimum (x = 0) to the lower's (x = 1). A charge's relaxation energy is its energy at the other's structure above its own minimum. Its phonon energy is from the cell's curvature along Q about that minimum, and its Huang–Rhys factor counts the phonons in its relaxation. A barrier on the curves is the least classical energy at which the two states meet, with the carrier at its band's edge. Tunnelling or a crossing off the line can make a real activation energy far lower, and a repulsive centre's field adds to it. Marcus's is (released − λ)²/4λ, for the mean relaxation energy λ, where the two are within twofold. A capture is inverted if it releases more than the final charge's relaxation energy. Light's energies are vertical ones, between the level and that band's edge. They're given where they lie in the gap and both charges keep the carrier on the defect, and don't show that it glows. A width is at half height, for a Gaussian. It takes one vibration along the line for all those in the cell, and so is narrower than they would give wherever soft and stiff ones both take part. A cross-section is for direct capture by many phonons alone, into one final structure, and is the coefficient over √(3kT/m), with the density-of-states mass. It leaves out capture through excited or hydrogen-like states, other vibrations, Auger capture and light, so a real one can be far larger. The carrier is taken to be in its band, though many oxides trap holes by themselves. A host's atom between the sites, with an empty site beside it, has sometimes just swung aside by about 1 Å, with its bonds whole. A small v is a vacancy.", "notes_with_values_in_HSE06_unless_they_name_another_method": ["Some of these results are doubtful; see the notes after them."], "band_gap_eV": {"HSE06": 8.11, "DD-r²SCAN": 10.15, "HISS": 9.45, "r²SCAN": 7.15}, "level_above_valence_band_eV": {"HSE06": 3.78, "DD-r²SCAN": 4.94, "HISS": 4.51, "r²SCAN": 3.0}, "distance_between_the_minima_u½Å": {"HSE06": 2.49, "DD-r²SCAN": 2.59, "HISS": 2.63, "r²SCAN": 2.42}, "longest_move_of_an_atom_Å": {"HSE06": 0.41, "DD-r²SCAN": 0.43, "HISS": 0.44, "r²SCAN": 0.39}, "part_of_each_relaxation_energy_from_ions_beyond_the_cell_eV": 0.39, "states": [{"charge": 1, "net_spin_μB": 1, "structure_in_HSE06": "One C lies between the sites, with 2 O at 1.32 to 1.33 Å and 1 Cl at 1.76 Å. One Cl lies 0.36 Å from a 4-fold site of O, with 1 C at 1.76 Å, 3 Al at 2.23 to 2.44 Å and 8 O at 2.53 to 2.77 Å. A 6-fold site of Al is empty, 1.15 Å from the C and 1.55 Å from the Cl. Those two atoms are 1.76 Å apart. Only an atom's twelve nearest neighbours are counted, and others may be as near as the last.", "relaxation_energy_eV": {"HSE06": 2.31, "DD-r²SCAN": 2.54, "HISS": 2.6, "r²SCAN": 2.17}, "phonon_energy_meV": {"HSE06": 48, "DD-r²SCAN": 49, "HISS": 48, "r²SCAN": 49}, "Huang_Rhys_factor": {"HSE06": 43.0, "DD-r²SCAN": 47.0, "HISS": 49.0, "r²SCAN": 40.0}}, {"charge": 0, "net_spin_μB": 0, "structure_in_HSE06": "One C lies between the sites, with 2 O at 1.37 to 1.39 Å, 1 Cl at 2.01 Å and 1 Al at 2.16 Å. One Cl lies on a 4-fold site of O, with 1 C at 2.01 Å, 3 Al at 2.18 to 2.36 Å and 8 O at 2.61 to 2.74 Å. A 6-fold site of Al is empty, 1.55 Å from the C and 1.63 Å from the Cl. Those two atoms are 2.01 Å apart. Only an atom's twelve nearest neighbours are counted, and others may be as near as the last.", "relaxation_energy_eV": {"HSE06": 2.22, "DD-r²SCAN": 2.36, "HISS": 2.31, "r²SCAN": 2.2}, "phonon_energy_meV": {"HSE06": 62, "DD-r²SCAN": 62, "HISS": 62, "r²SCAN": 62}, "Huang_Rhys_factor": {"HSE06": 33.0, "DD-r²SCAN": 36.0, "HISS": 34.0, "r²SCAN": 33.0}}], "electron_capture": {"reaction": "C_Al–Cl_O(+1) + e⁻ → C_Al–Cl_O(0)", "centre": "attractive", "energy_released_eV": {"HSE06": 4.34, "DD-r²SCAN": 5.21, "HISS": 4.93, "r²SCAN": 4.15}, "barrier_on_the_curves_eV": {"HSE06": "not found, as the level stops moving", "DD-r²SCAN": "not found, as the level stops moving", "HISS": "not found, as the level stops moving"}, "Marcus's_barrier_eV": {"HSE06": 0.47, "DD-r²SCAN": 0.78, "HISS": 0.63, "r²SCAN": 0.44}, "emitted_light_eV": {"HSE06": 2.12, "DD-r²SCAN": 2.86, "HISS": 2.63, "r²SCAN": 1.95}, "its_width_at_0_K_eV": {"HSE06": 0.72, "DD-r²SCAN": 0.72, "HISS": 0.68, "r²SCAN": 0.75}, "absorbed_light_that_frees_the_carrier_eV": {"HSE06": 6.65, "DD-r²SCAN": 7.76, "HISS": 7.53, "r²SCAN": 6.32}, "doubts_on_the_cross_section": "An attractive centre often captures much faster through its hydrogen-like states.", "direct_multiphonon_cross_section_at_300_K_cm²": {"r²SCAN": 1.2e-19}, "in_HSE06": {"coupling_eV_per_u½Å": 0.044, "coupling_taken_at": "C_Al–Cl_O(0)", "Sommerfeld_factor_at_300_K": 10.0}}, "hole_capture": {"reaction": "C_Al–Cl_O(0) + h⁺ → C_Al–Cl_O(+1)", "centre": "neutral", "energy_released_eV": {"HSE06": 3.78, "DD-r²SCAN": 4.94, "HISS": 4.51, "r²SCAN": 3.0}, "barrier_rests_on_an_extended_curve_in": "HSE06 and r²SCAN", "Marcus's_barrier_eV": {"HSE06": 0.25, "DD-r²SCAN": 0.63, "HISS": 0.43, "r²SCAN": 0.08}, "emitted_light_eV": {"HSE06": 1.47, "DD-r²SCAN": 2.39, "HISS": 1.92, "r²SCAN": 0.83}, "its_width_at_0_K_eV": {"HSE06": 0.84, "DD-r²SCAN": 0.88, "HISS": 0.89}, "absorbed_light_that_frees_the_carrier_eV": {"HSE06": 5.99, "DD-r²SCAN": 7.29, "HISS": 6.82, "r²SCAN": 5.2}, "direct_multiphonon_cross_section_at_300_K_cm²": {"HSE06": 5.7e-19, "DD-r²SCAN": 1.5e-22, "HISS": 2.9e-20, "r²SCAN": 3.5e-17}, "its_range_among_the_hybrids_in_decades": 3.6, "in_HSE06": {"coupling_eV_per_u½Å": 0.0055, "coupling_taken_at": "C_Al–Cl_O(+1)", "Sommerfeld_factor_at_300_K": 1.0, "coefficient_at_300_K_cm³_per_s": 4.6e-12, "cross_section_cm²": {"150 K": 5.1e-19, "450 K": 9.4e-19}, "its_activation_energy_near_300_K_eV": 0.02}}, "agreement_between_methods": {"the_level_lies": {"in the gap's lower half": "HSE06, DD-r²SCAN, HISS and r²SCAN"}, "the_electron's_capture_is": {"inverted": "HSE06, DD-r²SCAN, HISS and r²SCAN"}, "the_hole's_capture_is": {"inverted": "HSE06, DD-r²SCAN, HISS and r²SCAN"}, "range_of_λ_among_the_hybrids_as_percent_of_its_mean": 8}, "atoms_in_HSE06": {"orbital_that_takes_the_carrier": "By Löwdin's projections at x = 0.5 and one k-point, which can make like atoms differ, it has 55% on C1 (mostly p), 9% on O1 (mostly p), 8% on Cl1 (mostly p) and 6% on O2 (mostly p), and 1% on the half of the atoms that is furthest from the defect.", "bonds_and_near_distances_that_change_most_Å_from_+1_to_0": ["Al3–C1 2.789 → 2.157", "C1–Cl1 1.762 → 2.013", "O9–Al3 1.950 → 2.119", "O7–Al3 1.941 → 2.089", "Al3–O8 1.947 → 2.094", "Al4–O1 2.257 → 2.162"], "columns": "atom | place at x = 0, in Å from the defect's middle | move to x = 1, in Å | moments at x = 0 and 1, in μB | Bader charges likewise", "nearest_atoms": ["C1 | -0.33 -0.58 0.52 | -0.03 -0.06 0.40 | 0.50 0.00 | 1.47 0.94", "Cl1 | 0.54 0.88 0.06 | 0.02 0.07 0.04 | 0.10 0.00 | -0.51 -0.71", "O1 | 0.43 -1.63 0.29 | -0.01 0.00 0.12 | 0.12 0.00 | -1.41 -1.46", "O2 | -1.64 -0.47 0.30 | -0.01 -0.05 0.10 | 0.10 0.00 | -1.43 -1.46", "O3 | -0.99 -1.64 -2.03 | 0.01 0.00 0.00 | 0.00 0.00 | -1.70 -1.70", "O4 | 1.35 -0.34 -2.05 | 0.00 0.01 0.00 | 0.00 0.00 | -1.69 -1.69", "O5 | -0.99 1.07 -2.06 | 0.00 0.00 0.00 | 0.00 0.00 | -1.69 -1.70", "Al1 | 2.42 1.04 1.26 | 0.00 0.01 -0.01 | 0.01 0.00 | 2.57 2.57", "Al2 | -0.33 2.51 -1.28 | 0.01 -0.02 0.02 | 0.01 0.00 | 2.58 2.58", "O6 | -0.98 -1.82 2.48 | -0.09 -0.14 0.07 | 0.03 0.00 | -1.71 -1.69", "Al3 | -0.20 -0.31 3.29 | -0.01 -0.01 -0.24 | 0.02 0.00 | 2.59 2.58", "Al4 | 2.24 -1.71 1.65 | -0.03 0.00 -0.02 | 0.01 0.00 | 2.58 2.58", "O7 | 0.52 -1.56 4.59 | 0.01 0.00 -0.03 | 0.00 0.00 | -1.72 -1.72", "O8 | -1.66 -0.30 4.58 | -0.01 -0.01 -0.03 | 0.00 0.00 | -1.72 -1.72", "O9 | 0.52 0.96 4.59 | -0.01 0.01 -0.02 | 0.00 0.00 | -1.72 -1.72"]}, "curves_in_HSE06": {"columns": "x | Q in u½Å | the cell's energy in eV above its own minimum, of C_Al–Cl_O(+1) | of C_Al–Cl_O(0). Brackets mark a point that the curve leaves out, as one charge's electrons are changing their state there or before it, and a dash one that wasn't obtained.", "points": ["-1.31 | -3.26 | 2.646 | (5.673)", "-0.98 | -2.43 | 1.424 | (4.381)", "-0.62 | -1.53 | 0.577 | 3.362", "-0.28 | -0.69 | 0.124 | 2.534", "0.00 | 0.00 | 0.000 | 1.821", "0.25 | 0.62 | 0.113 | 1.159", "0.50 | 1.24 | 0.464 | 0.572", "0.75 | 1.87 | 1.065 | 0.158", "1.00 | 2.49 | 1.916 | 0.000", "1.24 | 3.09 | 2.982 | 0.183", "1.43 | 3.56 | (3.956) | 0.637", "1.61 | 4.01 | (4.957) | 1.446", "1.78 | 4.44 | – | 2.658"]}, "host_crystal": {"primitive_cell_Å": ["-4.7596 0.0000 0.0000", "2.3798 -4.1219 0.0000", "-2.3798 1.3740 4.3321"], "supercell_matrix": [[-2, -3, -1], [0, 2, -1], [3, 0, -1]], "nearest_image_Å": 12.7, "means_over_directions_in_r²SCAN": {"optical_permittivity": 3.1, "static_permittivity": 10.1, "mean_longitudinal_optical_phonon_meV": 108}, "masses_of_one_band_and_valley_in_HSE06": {"electron": {"density_of_states": 0.38, "harmonic_mean": 0.38}, "hole": {"density_of_states": 2.1, "harmonic_mean": 0.9}}}, "notes_on_the_results": {"notes_with_values_in_HSE06_unless_they_name_another_method": ["This C_Al–Cl_O(+1) lies 0.92 eV above the lowest that was found at that charge, and so is metastable. The level between the two charges' lowest states is at 4.70 eV from the valence band's edge.", "In C_Al–Cl_O(+1), C has left its site.", "In C_Al–Cl_O(0), C has left its site.", "In HSE06, DD-r²SCAN and HISS the level stops moving along the line before it reaches the conduction band. An excited state, which an extended curve may follow, or other motions could still take it there, so this doesn't show that electrons are captured slowly."]}, "run_times": ["HSE06 relaxation and search for lower electronic states in our DFT code, 4 runs (190 atoms): 25 to 62 s each on one H100.", "HSE06 in our DFT code: both charges' relaxations, the points of both curves, and the searches for lower electronic states (190 atoms): 184 s on one H100.", "HSE06 relaxation of the perfect supercell, and band edges in the primitive cell, in our DFT code (190 atoms): 22 s on one H200.", "HSE06 electron–phonon couplings with the band edges in our DFT code (190 atoms): 121 s on one H100.", "DD-r²SCAN in our DFT code: both charges' relaxations, the points of both curves, and the searches for lower electronic states (190 atoms): 237 s on one H100.", "DD-r²SCAN relaxation of the perfect supercell, and band edges in the primitive cell, in our DFT code (190 atoms): 14 s on one H200.", "HISS in our DFT code: both charges' relaxations, the points of both curves, and the searches for lower electronic states (190 atoms): 195 s on one H100.", "HISS relaxation of the perfect supercell, and band edges in the primitive cell, in our DFT code (190 atoms): 28 s on one H200.", "r²SCAN in our DFT code: both charges' relaxations, the points of both curves, and the searches for lower electronic states (190 atoms): 986 s on 32 vCPUs (Intel Xeon Platinum 8375C).", "r²SCAN relaxation of the perfect supercell, and band edges in the primitive cell, in our DFT code (190 atoms): 12 s on 32 vCPUs (AMD EPYC)."]}